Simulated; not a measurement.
{"material": "amorphous C₅₁Si₄₉ at 2.157 g/cm³", "family": "covalent amorphous films", "design": {"base": "Si", "second": "C", "second_percent": 51, "third": null, "third_percent": 0, "fourth": null, "fourth_percent": 0, "packing": 83}, "method": "VASP, version 6.6.1. Learned potentials (NEP89, and with Si also a NEP fitted to PBEsol) cool six melts of 100 to 155 atoms at the design's density, with springs that keep H₂, N₂ and O₂ from forming, and with Si also keep O from bonding to C or H. Each melt is cooled at four rates, and PET-MAD anneals the lowest in energy of those with no crystallites or stacked layers, so a design can end amorphous only because it was cooled faster. r²SCAN+rVV10 (PAW, one k-point) relaxes each glass's atoms at 0 K, and gives its stresses under strains of 1.5%, in which the potential proposes how the ions follow. Directions in which it slides are pinned, which can raise a modulus and lower κ, and a cell over 1.6 times as stiff as the median is left out. On four cells, r²SCAN gives the spectrum of independent electrons, whose empty bands are raised by HSE06's shift, and a finite field gives ε∞ and the Born charges, for κ. Where those miss their sum rule by over 0.015 e an atom the field is run again, and one that stays over 0.1 is left out. The index is from that ε∞, with the spectrum's dispersion. A cell has no ε∞ where its r²SCAN gap at the field's one k-point is under 0.25 eV, or where ε∞ differs by over 1.4 times between axes, is over 20, or lies far above its own spectrum's sum. Each cell's numbers of atoms are rounded so that it has an even number of electrons. The random starts are fixed, so a design always gives the same cells, and designs a point or two apart often share some.", "check_against_measurements": {"summary": "Against measurements on deposited films, at their measured densities, this method's mean error, and its root-mean-square error in a change, were: Young's modulus 15% high and 31% (9 cases, and 4 with no value); index 31% high and 76% (10 cases, and 7 with no value); dielectric constant κ 4% low and 23% (13 cases, and 1 with no value). Over amorphous materials of all sorts, they were 1% high and 2% for 50 bond lengths, and 1% high and 13% for 53 coordination numbers. The index did no better than predicting no change. No formation energy or thermal conductivity was compared.", "properties": {"Young's modulus": {"bar": "missed, with an error in a change of 31%, against a bar of 22% and 143% for predicting no change", "least_change_taken_as_resolved": "37%"}, "dielectric constant κ": {"bar": "missed, with an error in a change of 23%, against a bar of 15% and 40% for predicting no change", "least_change_taken_as_resolved": "27%"}, "mean bond length": {"bar": "missed, with an error in a change of 2.7% among films, against a bar of 2% and 22% for predicting no change", "least_change_taken_as_resolved": "4%"}, "mean coordination number": {"bar": "missed, with an error in a change of 13% (15% among films), against a bar of 10% and 69% for predicting no change", "least_change_taken_as_resolved": "17%"}}, "failed": {"refractive index": "an error in a change of 76%, against a bar of 3.5% and 18% for predicting no change"}}, "no_result": "Too few cells gave a relaxed glass. At this density 6 of the 6 melts ended with a large hole, or with no network that runs through the cell in all three directions, and are left out.", "run_times": ["melt and quenches on learned NEPs in LAMMPS, and an anneal on PET-MAD-S 1.6, 6 runs (100 atoms): 2,859 to 4,637 s each on 4 vCPUs (AMD EPYC, Intel Xeon)."]}